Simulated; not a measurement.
{"fragment": "CH3C(CH2)OH", "formula": "C3H6O", "face": "CoAl(110)", "about": "Part of a network of reactions for the thermal atomic layer deposition of CoAl on itself. The slab was cut from the crystal at rev-vdW-DF2's lattice (a = 2.839 Å), and is 6.2 Å thick, with its lowest 50% of atoms held and Al and Co outermost. It's the face that NiAl and RhAl have lowest in rev-vdW-DF2, and its surface energy is 5% above that of CoAl's own lowest, (210), at the middle of the film's range of chemical potentials. In rev-vdW-DF2's tests of this slab with Cl, CO and an adatom, a finer k-mesh than the energies' moved an energy of adsorption by up to 0.02 eV (0.8%), a wider cell (where the site was the same) by 0.006 eV (0.3%), and more held layers by 0.04 eV (1.9%), where the percentages are of those energies' mean size. The clean slab has no moment in rev-vdW-DF2, but r²SCAN+rVV10 has a magnetic state that is 41 meV an atom lower, which isn't used.", "method": "Plane-wave PAW DFT. rev-vdW-DF2 made the structures and vibrations, from starts that learned potentials proposed, and r²SCAN+rVV10, optB88-vdW and RPBE are single points on those structures. optB88-vdW is close kin to rev-vdW-DF2, so their agreement shows little, and RPBE has no dispersion, so it binds large fragments too weakly. A star marks what is adsorbed. Each fragment is alone in its cell on a clean face, where a film that grows is crowded and rough. Energies are electronic, with no zero-point energy unless they say so. The slab is Al32Co32, with its lowest 32 atoms held, in a cell of 0.91 nm² by 22.5 Å, with a dipole correction. Its k-mesh is 2×2 shifted for structures and 3×3 shifted for energies, which are extrapolated from a Gaussian smearing of 0.2 eV. Each energy had a search for lower electronic states. rev-vdW-DF2's also tested for a magnet, and the other methods have spin only where it found one. Free molecules and solids were relaxed in rev-vdW-DF2 too, in cells and meshes of their own, and each method has one cutoff for them and the slab. Atoms count as bonded within 1.22 times the sum of their covalent radii plus 0.1 Å, and hollows of different stacking aren't told apart. Wavenumbers are with the slab held still, so by the reduced mass the stretch of a bond to one of its atoms is too low, by up to about half where that atom is much the lighter.", "search": "The learned potential PET-MAD relaxed 112 starts, which were made by docking it at random sites. It then tried 64 changes to the lowest. Another learned potential relaxed 144 more starts. DFT relaxed 3 of the proposed structures.", "known_errors": ["Against 9 binding energies of H, O and small molecules on Ru, Rh and Ir, derived from measurements, the mean absolute error was 0.33 eV (29% of the mean size) in rev-vdW-DF2, 0.49 (43%) in r²SCAN+rVV10, 0.33 (29%) in optB88-vdW and 0.29 (25%) in RPBE. In rev-vdW-DF2, all of them were too strong. RPBE's error is mostly that of NH₃ and two alkanes, which it binds too weakly or not at all. In rev-vdW-DF2, 7 differences between them of over 0.2 eV (0.61 on average) were 25% off, and 100% had the right sign. So rev-vdW-DF2 missed our pass mark (0.2 eV and 25%, with differences under 50% off and 85% right in sign). Trends between faces are barely tested. No measured case had a halogen, a precursor or a large ligand, or was on Mo or a compound.", "A random 75 early fragments were searched again, about three times as hard and from another seed. In rev-vdW-DF2 that found a state over 0.1 eV lower (3% of a mean formation energy) in 6 of them, by at most 0.8 eV. The larger ones among them had had about 50 to 65 starts on PET-MAD, where later ones have 112."], "adsorption_energy_eV": {"reaction": "CH3C(CH2)OH(g) → CH3C(CH2)OH*", "rev-vdW-DF2": -1.57, "r²SCAN+rVV10": -1.88, "optB88-vdW": -1.44, "RPBE": -0.39, "range": "1.49 eV, 113% of their mean size (0.44 eV without RPBE)", "signs": "agree"}, "formation_energy_eV": {"reaction": "3 CH4(g) + H2O(g) → CH3C(CH2)OH* + 4 H2(g)", "rev-vdW-DF2": 1.77, "r²SCAN+rVV10": 1.85, "optB88-vdW": 1.87, "RPBE": 3.33, "range": "1.56 eV, 71% of their mean size (0.10 eV without RPBE)", "signs": "agree"}, "desorption": {"about": "Whole, by detailed balance with an ideal gas, assuming that every collision sticks with no barrier, on 15 sites a nm². It may react sooner. The adsorbate's atoms vibrate harmonically on a rigid slab, with imaginary modes and those under 50 cm⁻¹ raised to that, which understates the entropy of what is loosely bound.", "°C": [200, 300, 400], "rev-vdW-DF2_zero_point_change_on_adsorbing_eV": -0.02, "free_energy_of_adsorption_at_10_Pa_eV": {"rev-vdW-DF2": [-0.2, 0.09, 0.38], "r²SCAN+rVV10": [-0.51, -0.21, 0.07], "optB88-vdW": [-0.08, 0.22, 0.5]}, "log10_rate_constant_per_s": {"rev-vdW-DF2": [1.9, 4.8, 6.8], "r²SCAN+rVV10": [-1.4, 2.1, 4.5], "optB88-vdW": [3.2, 5.9, 7.7], "range": [4.6, 3.8, 3.2]}, "unbound_at_this_structure_or_too_weakly_bound_for_a_rate_in": ["RPBE"]}, "in_rev-vdW-DF2": {"bonded": "C to 1 Al and 2 Co; H to 1 Co; C to 1 Co; O to 1 Al", "bonds_to_the_slab_Å": {"C1–Co(s)": [2.07, 2.13], "C1–Al(s)": [2.29], "H3–Co(s)": [1.74], "C4–Co(s)": [1.98], "O9–Al(s)": [2.05]}, "own_bonds_Å": {"C1–H3": 1.18, "C1–C4": 1.46, "C4–C5": 1.5, "C4–O9": 1.47}, "bader_charge_e": -0.76, "bader_charges_e": {"C1": -0.49, "C4": 0.23, "C5": 0.04, "O9": -1.17}, "work_function_eV": {"clean": 5.0, "with_it": 4.18}, "d_band_centre_of_the_bonded_atoms_when_clean_eV": -0.72, "largest_move_of_a_slab_atom_Å": 0.2, "wavenumbers_cm-1": "118 132 186 234 256 281 370 438 495 521 593 712 761 912 986 1018 1092 1100 1150 1284 1355 1371 1421 1428 2172 2872 2913 2983 3019 3398", "poses_and_their_eV_above_it_on_the_structures_mesh": [["C to 1 Al and 2 Co; H to 1 Co; C to 1 Co; O to 1 Al", 0.0], ["C to 1 Al and 2 Co; H to 1 Co; C to 1 Co; O to 1 Al", 0.11], ["C to 1 Al and 2 Co; C to 1 Co", 0.38]], "structure_Å": "C1 0.00 0.00 1.48; H2 0.77 -0.52 2.09; H3 -0.99 -0.63 1.61; C4 -0.20 1.40 1.86; C5 0.58 2.01 3.00; H6 1.64 1.73 2.93; H7 0.17 1.66 3.97; H8 0.52 3.11 2.97; O9 -1.64 1.65 2.02; H10 -1.79 2.62 2.16; Al(s) 1.38 -0.94 -0.09; Co(s) 0.42 1.36 -0.02; Co(s) -1.14 -0.82 -0.11; Al(s) -2.13 1.50 0.03"}, "run_times": ["a search for a fragment's poses with the learned potential PET-MAD (74 atoms): 450 s on 16 vCPUs (AMD EPYC).", "relaxations with a learned potential, and not DFT (74 atoms): 20 s on one shared H100.", "rev-vdW-DF2 relaxation of a slab, 4 runs (64 to 74 atoms): 17 to 124 s each on 16 vCPUs (AMD EPYC, Intel Xeon).", "rev-vdW-DF2 single point on a slab, with a search for lower electronic states, 3 runs (64 to 74 atoms): 11 to 306 s each on 16 vCPUs (AMD EPYC).", "r²SCAN+rVV10 single point on a slab, with a search for lower electronic states, 2 runs (64 to 74 atoms): 62 to 122 s each on 16 vCPUs (AMD EPYC).", "optB88-vdW single point on a slab, with a search for lower electronic states, 2 runs (64 to 74 atoms): 23 to 38 s each on 16 vCPUs (AMD EPYC).", "RPBE single point on a slab, with a search for lower electronic states, 2 runs (64 to 74 atoms): 15 to 17 s each on 16 vCPUs (AMD EPYC).", "rev-vdW-DF2 force constants of an adsorbate by finite differences in the DFT code, 2 runs (74 atoms): 251 to 254 s each on 16 vCPUs (AMD EPYC)."]}